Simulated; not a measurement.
{"formula": "CaCu2In5", "space_group": "Immm", "property": "optical response and colour of a metal", "method": {"name": "r²SCAN", "program": "dft", "known_error": "In our tests on 21 metals, its reflectance near 633 nm missed the measured one by 4 percentage points in the median, but by 19 to 28 in copper, TiN and AuAl₂, and in an earlier test by 38 in VN."}, "notes": ["The spectrum is that of independent particles, without local fields or spin–orbit coupling. The free electrons' damping isn't calculated, but taken as 0.1 eV. The transitions between bands are smeared by 0.1 eV, and their lifetimes, which would smooth peaks and dips, are left out.", "A reflectance is a flat surface's at normal incidence, and the colour is that of its mirror reflection in daylight. They and ε are means over polarisations. The film is free-standing and has that mean ε, and the sunlight is AM1.5G. The sphere is far smaller than the wavelength, and a value for a range is a mean over photon energy.", "r²SCAN puts the filled d bands of Cu too high, so any transitions from them begin too low, in a true metal by some tenths of an eV.", "The lowest plasmon is taken as the first energy at which ε₁ rises through zero with an ε₂ under 2, or under 5 if that zero is sharp. The strongest peak of energy loss can lie far higher. Over 8 eV ε₁ often grazes zero, so the plasmon can be many eV wide, and another zero could have counted. Its energy hasn't been tested against measurement."], "structure": {"cell": {"a": 4.312, "b": 7.805, "c": 10.598}, "sites": [["Ca", "2a", 0, 0, 0], ["Cu", "4j", 0.5, 0, 0.252], ["In", "2d", 0.5, 0, 0.5], ["In", "8l", 0, 0.1975, 0.3486]], "relaxed_in": "r²SCAN", "starting_structure": "a calculated one from the Open Quantum Materials Database"}, "values": {"unscreened_plasma_energy_of_free_electrons_eV": 5.09, "least_unscreened_plasma_energy_over_polarisations_eV": 4.42, "polarisation_of_plasmon_and_onset": "along a", "lowest_plasmon_eV": 11.62, "interband_onset_eV": null, "reflectance_percent": {"450 nm": 69, "550 nm": 73, "633 nm": 74, "650 nm": 74}, "permittivity_at_633_nm": {"ε1": -22, "ε2": 32}, "interband_ε2": {"0.5 eV": 46, "0.75 eV": 52, "1 eV": 49, "1.25 eV": 55, "1.5 eV": 50, "2 eV": 29, "3 eV": 12, "5 eV": 4.0}, "plasmonic_quality_−ε1/ε2_at_633_nm": 0.68, "colour_CIELAB": {"L*": 89, "a*": 0, "b*": 3, "C*": 3}, "sunlight_absorbed_by_an_opaque_piece_percent": 29, "daylight_through_a_10_nm_film_percent": 15, "width_of_hyperbolic_range_eV": 0.0, "absorption_of_a_small_sphere_in_water_um2_per_um3": {"400 to 700 nm": 10, "700 to 1350 nm": 2.7}, "mean_interband_ε2_from_800_to_2500_nm": 51}, "ground_state": {"method": "r²SCAN", "program": "dft", "energy_above_hull_meV_per_atom": 63, "magnetic_order": "none"}, "notes_on_the_results": {"notes": ["The free electrons' plasma energy is 5.09 eV (6.0 along a, 4.4 along b and 4.7 along c). The plasmon is given for light polarised along a, where the crystal conducts best. With the transitions between bands, the lowest plasmon lies at 11.62 eV, where that polarisation's ε₁ rises through zero and ε₂, with the free electrons' part, is 0.33.", "Up to 8 eV, the mean ε₂ of the transitions between bands has a local peak of 55 at 1.3 eV. For light polarised along a, the ε₂ of the transitions between bands is already over 1 at 0.3 eV, the lowest energy that is looked at, so no onset is given. A clear window, in which it stays under 1 just above the plasmon, is looked for only where the plasmon lies under 5 eV.", "At 633 nm, depending on the polarisation, it reflects 74% along a, 72% along b and 77% along c, a contrast of 6 points by the unrounded values.", "The absorption of a small sphere of it in water has no strong, clear peak between 0.5 and 5 eV, but rises to 111 μm² per μm³ by 5 eV. The sphere's plasmon needs ε₁ near −3.5 and a small ε₂.", "From 0.66 eV to 1.47 eV, ε₁ is negative for one polarisation and positive for another. But to count as hyperbolic it has to be larger in size than ε₂ in both, and no such range is 0.05 eV wide. Within that stretch it comes nearest at 1.00 eV, where ε is −14 + 52i along a, 21 + 37i along b and −3.3 + 66i along c."]}, "run_times": {"this_property": ["r²SCAN single point with independent-particle optics (8 atoms, 320 k-points, 80-point k-mesh for the optics, 114 bands, k·p interpolation between the k-points): 83 s on 4 vCPUs (AMD EPYC)."]}}